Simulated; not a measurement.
{"formula": "ZnAlAsS", "space_group": "R3m", "property": "point defect", "of": {"defect": "Al on Zn's site"}, "method": {"name": "HSE06 supercell at one k-point, with the atoms held where r²SCAN left them after a search in PBEsol, and corrected for its size", "program": "VASP 6.6.1, with our DFT code for the band gap and the permittivities, and pydefect 0.10.1 for the correction", "known_error": "This sort of defect wasn't checked systematically, but donors' levels deeper than 0.1 eV were 0.3 eV from measured ones on average, and anion vacancies' 0.5 eV."}, "notes": ["Charges from +1 to −1 were calculated, in a supercell of 48 atoms whose images lie 10.4 Å apart. There, at one mean-value k-point, away from Γ, VASP relaxed eleven defect structures with PBEsol, and then, with r²SCAN, the best at each charge that the defect held. A relaxation stops, often at its first step in the second functional, once it is predicted to gain under 4 meV more in the first or 8 meV in the second, and that gain is counted. One that runs out of steps may have up to 50 meV left. The size correction (after Kumagai and Oba) uses a static permittivity of 9.5 to 9.9 by axis.", "Only the nearest neighbours are listed, so longer bonds may be left out.", "A shallow level's depth isn't the hybrid's own, since the model takes its mass and permittivity from the study in r²SCAN.", "The remaining notes are on the crystal's structure and ground state.", "The gap in r²SCAN is typically 20 to 30% too narrow, by our tests."], "values": {"host_band_gap_eV": 2.27, "stable_charges": [1, 0], "transition_levels": [{"charges": "+1/0", "above_valence_band_eV": 2.24, "below_conduction_band_eV": 0.03, "kind": "shallow donor"}]}, "structure": {"cell": {"a": 3.932, "c": 19.068}, "sites": [["Zn", "3a", 0, 0, 0], ["Al", "3a", 0, 0, 0.4972], ["As", "3a", 0, 0, 0.8733], ["S", "3a", 0, 0, 0.3762]], "relaxed_in": "r²SCAN", "starting_structure": "a calculated one from the Alexandria database"}, "ground_state": {"method": "r²SCAN", "program": "our DFT code", "energy_above_hull_meV_per_atom": 3, "magnetic_order": "none"}, "notes_on_the_results": {"notes": ["VASP then ran HSE06 on three of the defect's structures and on the perfect cell, with the atoms held. Those are the states that were stable in r²SCAN or might become so, and the hybrid hasn't tested any other charge. The valence-band top is the perfect cell's highest level, moved by r²SCAN's step from its k-point to the true top, and the gap of 2.3 eV is HSE06's by our DFT code.", "As the Fermi level rises through the gap, the defect's charge goes from +1 to 0. (+1/0) is shallow: no deeper state of its electron was found, and a hydrogen-like model with a calculated band mass of 0.21 free-electron masses binds it by roughly 0.03 eV. No negative state was found to be stable in the gap (though the crossing (+1/−1) lies only 0.17 eV inside the conduction band).", "Counting from the valence-band top, the study from r²SCAN's energies, in the same gap, has (+1/0) shallow, about 0.03 eV from the conduction-band bottom by a hydrogen-like model.", "At a charge of +1, it has 3 S at 2.33 Å and 1 As at 2.42 Å, where Zn had 3 S at 2.41 Å and 1 As at 2.42 Å."]}, "run_times": {"this_property": ["Our DFT code, r²SCAN single point (4 atoms, 108 k-points): 5 s on 4 vCPUs (AMD EPYC).", "Our DFT code, HSE06 single point (4 atoms, 108 k-points): 8 s on 16 vCPUs (AMD EPYC).", "Our DFT code, r²SCAN single point with band energies (4 atoms, 256 k-points, bands at 4 k-points): 6 s on 4 vCPUs (AMD EPYC).", "Our DFT code, r²SCAN DFPT Γ-point phonons, permittivity and Born charges with their ground state (4 atoms, 196 k-points, further k-points of its own for the field's response): 27 s on 4 vCPUs (AMD EPYC).", "pydefect, finite-size charge corrections, 15 runs: 2 to 3 s each on 4 vCPUs (AMD EPYC), summing to 31 s.", "Its runs, timed or not, include those on the perfect crystal, and the semilocal search for the defect's structures."]}}